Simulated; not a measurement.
{"property": "migration barrier of a dopant or an impurity", "host": "BeO", "host_structure": "wurtzite", "guest": "Pt", "defect": "interstitial Pt", "charge": 2, "unpaired_electrons": 0, "choice_of_charge": "A rough first look in r²SCAN tried the charges +2, +1 and 0. This one was taken as the lowest of those over part of the gap. It needn't be the stable one at a given Fermi level.", "definition": "The highest point of the lowest path that was found on which the guest can travel without end in at least one direction, counted from the defect's lowest form (a form is a relaxed local minimum), at a fixed charge and spin. As for diffusion in equilibrium, the path needn't pass through that form, though a guest that starts there has to get out of it first. The guest may take a host atom's site while that atom stays beside it (within 3.3 Å for the lowest form, unless the path has a lower one, and about 4.6 Å on the way, or 0.3 Å more in the larger cell). It leaves out the energy to form the defect, and any trapping at others.", "method": "Plane-wave PAW DFT in our DFT code, on the host's r²SCAN lattice, with the supercell fixed and all atoms free. Forms were relaxed from many starts and joined by climbing-image elastic bands, in r²SCAN at 420 eV, in 144 sites with one mean-value k-point. The search then went on from its low forms and hops in 432 sites with the Γ point. In all it took 356 relaxations and 346 bands in r²SCAN. r²SCAN's barrier is from single points on the deciding structures, at 520 eV with one mean-value k-point. HSE06's adds to each of those the change from r²SCAN to HSE06 in the 144-site cell, where both relaxed the forms and the bands. HSE06 had no search of its own. The barrier has no spin polarisation. Single points at 420 eV, with the searches' k-points, then tested the lowest form and the highest saddle against r²SCAN's triplet and, if that lay under 2.5 eV above, against a start with opposite spins. Warnings about magnetism can come from those. A charged cell has a uniform background, and no correction, which would nearly cancel in a barrier. There is no zero-point, thermal, spin–orbit or added dispersion term.", "known_errors": "Against measured barriers of interstitials, r²SCAN missed 13 in covalent semiconductors, mostly silicon, by 0.11 eV on average (at worst 0.75 too low); 5 of H, Li and He in TiO₂, SnO₂ and In₂O₃ by 0.42 eV on average (at worst 1.15 too low); and 10 loosely measured ones, most in nitrides, by 0.43 eV on average (at worst 1.15 too low). HSE06 did about as well. None was of a halogen or in HfO₂, ZrO₂ or Al₂O₃, and a measured barrier can include trapping or be along a harder direction. The search can miss a lower form or path. A second one, with other random starts and twice the effort, moved 3 of 97 barriers by over 0.1 eV. VASP, on the same structures, came within 0.02 eV of 18 r²SCAN barriers of closed-shell defects in hosts with a gap, on average, and 0.11 at worst.", "migration_barrier_eV": {"r2SCAN": 1.17, "HSE06": 1.16}, "r2SCAN_barrier_is_for_travel": "in all three dimensions, to within about 0.05 eV", "directions": {"about": "These are r²SCAN's as relaxed, and those by extent count from form A. Directions and planes are in the conventional cell, and stand for their equivalents, which together may span more dimensions than one path does. All but the lowest had a lighter search, and so are upper bounds.", "r2SCAN_barriers_by_extent_of_travel_eV": {"within the (0 0 1) plane": 1.17, "in all three dimensions": 1.17}}, "path": {"about": "Structures and energies here are r²SCAN's as relaxed, before the final single points, and energies count from form A. A letter stands for all of a form's copies by symmetry, and a hop may be taken either way. Up to five of the lowest forms are listed, with those on the path. Other atoms than those named may lie well off their sites.", "forms": {"A": {"r2SCAN_energy_eV": 0.0, "is": "Pt 0.4 Å from a site of Be, with a displaced Be atom 3.4 Å from it. Nearest to the guest are 4 O at 1.94 to 2.10 Å, 1 Be at 2.23 Å and 1 O at 2.40 Å."}, "B": {"r2SCAN_energy_eV": 0.14, "is": "Pt 0.9 Å from a site of Be, with a displaced Be atom 2.1 Å from it. Nearest to the guest are 4 O at 1.87 to 2.17 Å and 2 Be at 2.14 to 2.23 Å."}, "C": {"r2SCAN_energy_eV": 0.15, "is": "Pt on a site of Be, with a displaced Be atom 2.1 Å from it. Nearest to the guest are 5 O at 2.01 to 2.17 Å and 1 Be at 2.15 Å."}, "D": {"r2SCAN_energy_eV": 0.26, "is": "Pt 0.7 Å from a site of Be, with a displaced Be atom 2.3 Å from it. Nearest to the guest are 2 O at 1.90 to 1.92 Å, 2 O at 2.13 to 2.21 Å and 2 Be at 2.24 to 2.30 Å."}, "E": {"r2SCAN_energy_eV": 0.26, "is": "Pt 0.8 Å from a site of Be, with a displaced Be atom 2.3 Å from it. Nearest to the guest are 2 O at 1.91 to 1.92 Å, 2 O at 2.14 to 2.15 Å and 1 Be at 2.30 Å."}, "F": {"r2SCAN_energy_eV": 0.3, "is": "Pt 0.6 Å from a site of Be, with a displaced Be atom 2.2 Å from it. Nearest to the guest are 4 O at 1.93 to 2.10 Å and 1 Be at 2.18 Å."}, "G": {"r2SCAN_energy_eV": 0.4, "is": "Pt 0.6 Å from a site of Be, with a displaced Be atom 3.7 Å from it. Nearest to the guest are 3 O at 1.91 to 2.06 Å, 2 Be at 2.31 to 2.32 Å and 1 O at 2.36 Å."}, "H": {"r2SCAN_energy_eV": 0.48, "is": "Pt 0.5 Å from a site of Be, with a displaced Be atom 2.3 Å from it. Nearest to the guest are 4 O at 1.94 to 2.10 Å, 1 Be at 2.32 Å and 1 O at 2.41 Å."}, "I": {"r2SCAN_energy_eV": 0.57, "is": "Pt 0.9 Å from a site of Be, with a displaced Be atom 2.1 Å from it. Nearest to the guest are 2 O at 1.90 to 1.91 Å, 2 Be at 2.14 to 2.23 Å and 2 O at 2.14 to 2.16 Å."}, "J": {"r2SCAN_energy_eV": 0.6, "is": "Pt between the sites. Nearest to the guest are 4 O at 2.00 to 2.01 Å, 3 Be at 2.08 to 2.25 Å, 2 O at 2.32 to 2.42 Å and 1 Be at 2.48 Å."}, "K": {"r2SCAN_energy_eV": 0.87, "is": "Pt between the sites. Nearest to the guest are 5 O at 1.96 to 2.23 Å and 4 Be at 2.14 to 2.41 Å."}}, "hops": [{"hop": 1, "between": ["K", "B"], "largest_moves": "Pt by 1.2 Å", "r2SCAN_energies_along_it_eV": [0.87, 1.11, 1.17, 0.77, 0.23, 0.14], "is_the_highest": true}, {"hop": 2, "between": ["J", "K"], "largest_moves": "Be by 0.7 Å", "r2SCAN_energies_along_it_eV": [0.6, 0.66, 0.82, 1.12, 0.87]}, {"hop": 3, "between": ["B", "D"], "largest_moves": "Be by 0.9 Å", "r2SCAN_energies_along_it_eV": [0.14, 0.25, 0.41, 0.35, 0.26]}, {"hop": 4, "between": ["D", "I"], "largest_moves": "Be by 0.8 Å and O by 0.7 Å", "r2SCAN_energies_along_it_eV": [0.26, 0.3, 0.47, 0.63, 0.57]}, {"hop": 5, "between": ["G", "I"], "largest_moves": "Be by 1.1 Å", "r2SCAN_energies_along_it_eV": [0.4, 0.51, 0.51, 0.79, 0.75, 0.57]}, {"hop": 6, "between": ["A", "G"], "largest_moves": "Pt by 0.7 Å", "r2SCAN_energies_along_it_eV": [0.0, 0.26, 0.83, 0.52, 0.4]}, {"hop": 7, "between": ["A", "H"], "largest_moves": "Be by 1.2 Å", "r2SCAN_energies_along_it_eV": [0.0, 0.3, 0.36, 0.5, 0.48]}, {"hop": 8, "between": ["H", "F"], "largest_moves": "Be by 1.2 Å", "r2SCAN_energies_along_it_eV": [0.48, 0.5, 0.37, 0.34, 0.3]}, {"hop": 9, "between": ["B", "B"], "largest_moves": "Be by 0.6 Å, Be by 0.6 Å, O by 0.5 Å and O by 0.5 Å", "r2SCAN_energies_along_it_eV": [0.14, 0.23, 0.47, 0.22, 0.14]}], "a_sequence_of_hops_that_repeats": [1, 2, 2, 1, 3, 4, 5, 6, 7, 8, 8, 7, 6, 5, 4, 3, 9], "at_the_highest_saddle": "Nearest to the guest are 4 O at 1.97 to 2.04 Å and 4 Be at 2.12 to 2.34 Å."}, "other_spins_with_energies_over_this_lowest_form": [{"unpaired_electrons": 2, "lowest_form_eV": {"r2SCAN_in_the_smaller_cell": 0.26}, "top_of_its_path_eV": {"r2SCAN_in_the_smaller_cell": 1.08}}], "r2SCAN_as_relaxed_by_sites_in_the_supercell_eV": {"144": 1.12, "432": 1.17, "144, for the larger cell's form and saddle": 1.12}, "structures": {"about": "The cells are the host's r²SCAN ones. The atoms are those within 4.5 Å of the guest, in Å from it, as r²SCAN relaxed them. The saddle needn't lie beside the lowest form.", "space_group": "P6_3mc (186)", "conventional_cell_ang": [[2.69, 0.0, 0.0], [-1.345, 2.33, 0.0], [0.0, 0.0, 4.37]], "supercell_ang": [[0.0, 13.979, 0.0], [-12.106, 6.99, 0.0], [0.0, 0.0, 17.479]], "lowest_form": ["Pt 0.00 0.00 0.00", "O 0.34 1.87 -0.39", "O -1.44 -1.29 -0.37", "O 0.16 -0.15 2.01", "O 0.21 -0.15 -2.08", "Be 2.14 0.10 0.60", "O 2.07 -1.14 -0.41", "Be -1.15 2.27 0.22", "Be 0.26 1.54 -2.02", "Be -2.56 -0.23 0.22", "Be -1.23 -1.07 -2.00", "Be 1.60 -1.05 -2.00", "O -2.45 1.37 -0.35", "Be 0.21 1.43 2.45", "Be -1.18 -1.00 2.44", "Be 1.64 2.37 0.24", "Be -1.15 -2.69 0.24", "O -1.11 2.17 1.86", "O -2.48 -0.20 1.86", "Be 1.69 -2.60 0.21", "Be 1.54 -1.02 2.51", "O 2.93 1.26 -0.35", "O 1.60 2.16 1.85", "O 0.28 -3.30 -0.34", "O -1.11 -2.55 1.87", "Be 3.28 -0.28 -0.88", "O 2.83 -0.16 1.94", "Be -2.45 1.37 -2.00", "O 1.58 -2.51 1.85", "O -1.10 2.17 -2.54", "O -2.46 -0.20 -2.54", "Be -2.46 1.37 2.39", "O 1.62 2.18 -2.57", "O -1.09 -2.56 -2.56", "Be 0.25 -3.33 -1.99", "O 3.00 -0.18 -2.47", "Be 2.95 1.47 -2.11", "O 1.60 -2.53 -2.55", "O -1.13 3.78 -0.35", "O -3.86 -0.99 -0.34", "Be 2.94 1.41 2.47", "Be 0.24 -3.31 2.40", "O 1.67 3.82 -0.35", "O -2.49 -3.41 -0.34", "O 0.24 1.39 4.07", "O -1.12 -0.98 4.07", "Be -3.80 2.14 0.19", "Be -1.11 3.74 -2.00", "Be -3.82 -0.98 -1.99", "O 1.57 -0.97 4.09"], "highest_saddle": ["Pt 0.00 0.00 0.00", "O 1.09 -0.20 1.64", "O -0.65 -1.28 -1.42", "O 1.17 1.17 -1.18", "O -1.53 -0.35 1.31", "Be 1.34 -0.33 -1.61", "Be -0.57 2.19 -0.45", "Be -0.29 -1.20 1.95", "Be -1.88 -0.29 -1.35", "O -0.37 2.13 1.19", "O -1.78 1.33 -1.20", "Be 1.07 1.37 1.86", "Be -1.69 1.29 1.76", "Be -0.39 -2.71 -0.57", "O -0.32 -2.62 1.13", "O 2.52 -1.17 -1.22", "Be 2.43 -1.08 1.74", "Be 2.44 2.04 -0.50", "Be -0.43 -1.19 -2.97", "O 2.36 2.05 1.14", "Be 1.01 1.35 -2.88", "O 1.03 -0.34 -3.18", "O -3.16 -1.10 -1.17", "Be 2.37 -2.67 -0.54", "Be -1.73 1.37 -2.86", "Be -3.01 -1.11 1.65", "O 2.36 -2.60 1.11", "O -0.33 -1.12 3.49", "O 1.00 -3.39 -1.10", "O -1.77 -0.26 -3.27", "Be -3.11 2.05 -0.54", "O -0.35 3.59 -1.07", "O -3.01 2.01 1.11", "Be 3.77 -0.31 -0.53", "O 1.02 1.35 3.45", "O 3.71 -0.30 1.11", "O -0.34 2.05 -3.29", "Be 1.03 -3.41 1.66", "O -1.67 1.27 3.36", "O -1.72 -3.46 -1.09", "Be 1.05 -0.28 3.92", "Be -0.34 3.67 1.71", "Be 2.60 -1.24 -2.88", "O 3.73 1.24 -1.07", "Be -3.05 -2.66 -0.56", "O -3.01 -2.63 1.09", "Be -1.68 -3.42 1.66", "Be 3.72 1.26 1.68", "Be -1.69 -0.30 3.91", "O 2.41 -1.09 3.39", "O -0.35 -2.71 -3.35", "O 2.35 3.56 -1.06", "Be -3.18 -1.15 -2.84", "Be -0.34 2.08 3.92", "Be -4.43 -0.30 -0.54", "O -4.34 -0.31 1.10"]}, "warnings_in_any_run_including_those_set_aside": {"cutoff_below_recommended": "The cutoff of 420 eV is below the recommended 500 eV.", "changed_orbitals": "An atom's p, d or f electrons moved to other orbitals or atoms between two SCF runs.", "neb_electronic_states": "The barrier may be based on energies from two different electronic states.", "barrier_in_doubt": "The path is highest at an end point, so it has no barrier, to the accuracy of force_tolerance.", "neb_end_point": "The last end point is at least 0.056 eV higher than another geometry on the same side of the energy maximum, so the barrier from this end point is underestimated.", "changed_spin": "The magnetic moment of an atom or the cell changed by 0.2 Bohr magnetons between two SCF runs.", "lost_moment": "An atom or the cell lost its initial magnetic moment."}, "run_times": ["a first look at one charge, with several r²SCAN relaxations side by side, in our DFT code (145 atoms): 273 s on 16 vCPUs (AMD EPYC).", "a stretch of the search, which is many r²SCAN relaxations and elastic bands, in our DFT code, 12 runs (145 to 433 atoms): 884 to 6,364 s each on 16 vCPUs (AMD EPYC).", "r²SCAN single point, in our DFT code, 6 runs (145 atoms): 12 to 28 s each on 16 vCPUs (AMD EPYC).", "r²SCAN single point, at the higher cutoff and on the finer mesh, in our DFT code, 6 runs (433 atoms): 77 to 111 s each on 16 vCPUs (AMD EPYC).", "relaxations in r²SCAN and then in HSE06, in our DFT code, 3 runs (145 atoms): 92 to 153 s each on 16 vCPUs (AMD EPYC).", "elastic bands in r²SCAN and then in HSE06, with their ends' relaxations, in our DFT code, 3 runs (145 atoms): 461 to 691 s each on 16 vCPUs (AMD EPYC).", "HSE06 single point, in our DFT code (145 atoms): 62 s on 16 vCPUs (AMD EPYC).", "r²SCAN single points that test a closed shell against spin-polarised states, in our DFT code (433 atoms): 343 s on 16 vCPUs (AMD EPYC).", "r²SCAN and HSE06 single points that test a closed shell against spin-polarised states, in our DFT code, 2 runs (145 atoms): 307 to 415 s each on 16 vCPUs (AMD EPYC)."]}